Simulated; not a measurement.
{"reaction": "VO(OiPr)3 → VO(OH)(OiPr)2 + propene", "what": "Loss of an alkene from OiPr in triisopropoxooxovanadium, in the gas", "ligands": {"OiPr": "isopropoxo", "OH": "hydroxo"}, "about": "Each species is calculated as one uncharged molecule in vacuum, in its lowest form found, whatever its form in a real solid, liquid or vapour. Molecules are chosen to fill series, and some have never been made.", "series": ["Loss of an alkene from OiPr in MO(OiPr)3, in the gas"], "method": {"program": "The DFT code, in Gaussian basis sets, with all electrons and scalar relativity (X2C).", "structures": "Shapes, conformers and spins were searched with the learned potential OrbMol-v2. The lowest few of each spin were then relaxed in PBE0-D3(BJ), which also gave the harmonic vibrations. That used x2c-TZVPPall on C and H, and the energies' basis on other atoms.", "energies": "Single points on those structures, each with a search for lower electronic states, in x2c-TZVPPall (quadruple zeta from K on) with added diffuse functions, and with no counterpoise correction. Open shells are unrestricted, and so is a singlet where that lowers it. Each species has the spin that is lowest in ωB97M-V, which is the main method. ωB97M(2) is a double hybrid.", "CCSD(T)": "On restricted Hartree–Fock orbitals, in x2c-TZVPPall, plus MP2's change on going to x2c-QZVPPall with added diffuse functions. Hf to Hg instead have cc-pwCVTZ-PP and cc-pwCVQZ-PP, with core potentials. The valence is correlated, with any shells just under it, and the rest is frozen. It isn't extrapolated to a complete basis.", "thermal_terms": "An ideal gas at 1 bar, of rigid rotors with PBE0-D3(BJ)'s unscaled harmonic vibrations. The entropy of modes under about 100 cm⁻¹ is damped by Grimme's formula. Only one conformer counts, so entropies and free energies of floppy molecules are rough. All the methods share these terms, and the spin–orbit shift.", "charges_and_bond_orders": "Intrinsic charges and spin populations come from the DFT code's own form of intrinsic atomic orbitals, and bond orders are Wiberg–Mayer indices in similar orbitals.", "spin_orbit_coupling": "Only degenerate radicals' first-order lowering is counted, from their PBE0 orbitals, or for a free atom from the DFT code's built-in PBE atom."}, "check_against_measurements": "This kind of step is unchecked, as the check had no such case. On 16 measured enthalpies of reductive elimination (of H2, CH4, SiH4 or a halogen, mostly from groups 13 and 14), ωB97M-V is off by a mean of 11 kJ/mol (3.7%), and passes the marks that were set beforehand.", "check_of_the_search": "Of 139 random reactions that were searched again, with 2.5 times the effort and other random starts, 0 of 263 species and 2 of 32 saddles came out over 4 kJ/mol lower. The largest fall in a barrier was 41 kJ/mol (13%). The reaction enthalpies moved by a mean of 0.1 kJ/mol (0.04%). That leaves out 1 whose repeat hadn't ended.", "products_less_reactants": {"enthalpy_at_298_K_kJ_per_mol": {"ωB97M-V": 74.1, "PBE0-D3(BJ)": 84.0, "r²SCAN-D4": 79.9, "ωB97M(2)": 80.3, "CCSD(T)": 77.4}, "agreement": "The 5 values agree on its sign. They span 10 kJ/mol, or 13% of ωB97M-V's.", "its_parts_kJ_per_mol": {"ωB97M-V electronic energy": 85.4, "spin–orbit shift": 0.0, "PBE0-D3(BJ) zero-point energy": -13.8, "heating to 298 K": 2.4}, "PBE0-D3(BJ)_entropy_at_298_K_J_per_mol_K": 197, "ωB97M-V_Gibbs_energy_at_1_bar_kJ_per_mol": {"298 K": 15, "500 K": -27, "700 K": -69}, "D3(BJ)_dispersion's_part_of_PBE0's_value_kJ_per_mol": 16.6}, "barrier": {"path": "One step, in the reactant's spin, in which a hydrogen moves from the alkyl group's second carbon to the ligand's donor atom, whose bond to that group breaks. No other mechanism was searched, and one may be faster.", "search": "It's the lowest found in 48 tries with the learned potential OrbMol-v2, refined in PBE0-D3(BJ). Only the potential's own saddle, which lies close by, was followed downhill to both sides.", "check_against_measurements": "This kind of step is unchecked, as the check had no such case. A check on 9 measured activation energies (of β-hydride elimination from alkyls of B, Al and Ga, and of the decay of SiH4, Si2H6 and GeH4) missed its marks, as only 5 gave a saddle in PBE0. With ωB97M-V added for such saddles, 9 of the same cases give one, and ωB97M-V is off by a mean of 10 kJ/mol (6.3%), and most on Si2H6, whose saddle lies under its products. Its changes between like molecules are 83% off, and too few are clear for a verdict.", "from_the_separate_reactants_to_the_saddle_without_tunnelling": {"enthalpy_at_298_K_kJ_per_mol": {"ωB97M-V": 239.4, "PBE0-D3(BJ)": 233.5, "r²SCAN-D4": 217.3, "ωB97M(2)": 242.0, "CCSD(T)": 244.0}, "agreement": "The 5 values agree on its sign. They span 27 kJ/mol, or 11% of ωB97M-V's.", "its_parts_kJ_per_mol": {"ωB97M-V electronic energy": 259.9, "spin–orbit shift": 0.0, "PBE0-D3(BJ) zero-point energy": -21.5, "heating to 298 K": 1.0}, "PBE0-D3(BJ)_entropy_at_298_K_J_per_mol_K": 23, "ωB97M-V_Gibbs_energy_at_1_bar_kJ_per_mol": {"298 K": 232, "500 K": 228, "700 K": 223}, "D3(BJ)_dispersion's_part_of_PBE0's_value_kJ_per_mol": 0.8}, "saddle_in_PBE0-D3(BJ)": {"imaginary_wavenumber_cm⁻¹": 1332, "breaking": [{"bond": "C–H", "length_Å": 1.246, "order": 0.51}, {"bond": "O–C", "length_Å": 2.214, "order": 0.23}], "forming": [{"bond": "O–H", "length_Å": 1.451, "order": 0.23}], "moving_hydrogen's_intrinsic_charge_e": 0.34, "centre's_intrinsic_charge_e": 1.47, "atoms_Å": "V 0.000 0.000 0.000; O -0.589 0.431 -1.414; C 1.922 -1.851 -2.220; C 2.515 -0.827 -1.272; C 2.838 0.480 -1.970; O 1.653 -0.603 -0.178; H 1.004 -1.461 -2.667; H 1.686 -2.773 -1.687; H 2.625 -2.086 -3.022; H 3.438 -1.235 -0.842; H 1.931 0.903 -2.408; H 3.250 1.199 -1.260; H 3.567 0.321 -2.767; C -3.337 -0.996 0.136; C -2.172 -1.955 0.299; C -1.901 -2.744 -0.967; O -1.016 -1.263 0.713; H -4.254 -1.539 -0.100; H -3.130 -0.295 -0.676; H -3.496 -0.433 1.058; H -2.404 -2.656 1.111; H -2.773 -3.341 -1.243; H -1.053 -3.414 -0.823; H -1.672 -2.063 -1.790; C -1.558 3.017 2.214; C -1.243 3.231 0.866; C -2.127 2.915 -0.257; O -0.036 1.379 0.989; H -0.881 1.995 1.995; H -1.008 3.570 2.966; H -2.575 2.733 2.459; H -0.309 3.728 0.627; H -1.607 2.296 -0.997; H -3.042 2.420 0.063; H -2.381 3.861 -0.751"}}, "rates": {"method": "Transition-state theory for this one path, with no tunnelling or recrossing. It's capped where the step or its reverse would outrun the collisions of hard spheres 5 Å across. It's the forward rate alone, in the high-pressure limit, so a small molecule at a reactor's pressure can be far slower, and a surface far faster. The rates aren't checked against measurements, and an error of 10 kJ/mol changes one 8-fold at 300 °C. The methods share their entropies, whose error can be tenfold too, and isn't in the spread.", "200 °C": {"log10_of_the_rate_per_s": {"ωB97M-V": -12.2, "PBE0-D3(BJ)": -11.6, "r²SCAN-D4": -9.8, "ωB97M(2)": -12.5, "CCSD(T)": -12.7}, "spread_across_methods_in_powers_of_ten": 2.9, "in_ωB97M-V": {"set_by": "the saddle", "ΔH_kJ_per_mol": 240, "log10_of_the_prefactor_of_exp(−ΔH/RT)_per_s": 14.3}}, "300 °C": {"log10_of_the_rate_per_s": {"ωB97M-V": -7.5, "PBE0-D3(BJ)": -7.0, "r²SCAN-D4": -5.5, "ωB97M(2)": -7.8, "CCSD(T)": -8.0}, "spread_across_methods_in_powers_of_ten": 2.4, "in_ωB97M-V": {"set_by": "the saddle", "ΔH_kJ_per_mol": 240, "log10_of_the_prefactor_of_exp(−ΔH/RT)_per_s": 14.4}}, "400 °C": {"log10_of_the_rate_per_s": {"ωB97M-V": -4.2, "PBE0-D3(BJ)": -3.8, "r²SCAN-D4": -2.5, "ωB97M(2)": -4.4, "CCSD(T)": -4.6}, "spread_across_methods_in_powers_of_ten": 2.1, "in_ωB97M-V": {"set_by": "the saddle", "ΔH_kJ_per_mol": 241, "log10_of_the_prefactor_of_exp(−ΔH/RT)_per_s": 14.4}}}, "species": [{"species": "VO(OiPr)3", "name": "triisopropoxooxovanadium", "formula": "C9H21O4V", "spin": "singlet", "starts_relaxed": {"by the learned potential": 64, "by DFT, until clearly higher": 2}, "in_PBE0-D3(BJ)": {"bonds_to_the_centre": [{"ligand": "O", "count": 1, "distances_Å": {"V–O": 1.569}, "bond_order": 1.98, "relaxed_force_constant_N_per_m": 841, "ligand's_intrinsic_charge_e": -0.55}, {"ligand": "OiPr", "count": 3, "distances_Å": {"V–O": 1.753}, "bond_order": 0.95, "relaxed_force_constant_N_per_m": 401, "ligand's_intrinsic_charge_e": -0.31}], "angles_degrees": {"O–V–O": [109, 110]}, "centre's_charge_e": {"intrinsic": 1.49, "Bader": 2.28}, "dipole_moment_D": 0.71, "highest_filled_level_eV": -7.71, "orbital_gap_eV": 6.17, "zero_point_energy_kJ_per_mol": 786.3, "entropy_at_298_K_J_per_mol_K": 569, "strongest_harmonic_infrared_bands_[cm⁻¹,km/mol]": [[659, 259], [868, 134], [1014, 583], [1155, 688], [3135, 249]], "atoms_Å": "V 0.000 0.000 0.000; O -0.660 0.439 -1.354; C 1.463 -2.084 -2.370; C 2.257 -1.144 -1.485; C 2.686 0.115 -2.212; O 1.518 -0.816 -0.323; H 0.571 -1.581 -2.749; H 1.156 -2.968 -1.811; H 2.067 -2.404 -3.221; H 3.148 -1.666 -1.118; H 1.812 0.649 -2.590; H 3.237 0.775 -1.541; H 3.330 -0.135 -3.057; C -3.397 -0.552 0.503; C -2.353 -1.646 0.599; C -2.311 -2.519 -0.639; O -1.076 -1.090 0.853; H -4.393 -0.986 0.393; H -3.200 0.083 -0.363; H -3.387 0.067 1.401; H -2.571 -2.273 1.472; H -3.272 -3.017 -0.787; H -1.538 -3.282 -0.543; H -2.098 -1.913 -1.521; C -1.407 3.092 0.751; C 0.077 2.804 0.858; C 0.862 3.354 -0.315; O 0.301 1.413 0.995; H -1.942 2.666 1.601; H -1.585 4.168 0.733; H -1.809 2.660 -0.168; H 0.461 3.247 1.785; H 1.921 3.115 -0.213; H 0.494 2.925 -1.249; H 0.756 4.439 -0.368"}}, {"species": "VO(OH)(OiPr)2", "name": "hydroxodiisopropoxooxovanadium", "formula": "C6H15O4V", "spin": "singlet", "starts_relaxed": {"by the learned potential": 44, "by DFT, until clearly higher": 3}, "in_PBE0-D3(BJ)": {"bonds_to_the_centre": [{"ligand": "O", "count": 1, "distances_Å": {"V–O": 1.565}, "bond_order": 2.0, "relaxed_force_constant_N_per_m": 858, "ligand's_intrinsic_charge_e": -0.53}, {"ligand": "OH", "count": 1, "distances_Å": {"V–O": 1.778}, "bond_order": 0.92, "relaxed_force_constant_N_per_m": 388, "ligand's_intrinsic_charge_e": -0.38}, {"ligand": "OiPr", "count": 2, "distances_Å": {"V–O": 1.747}, "bond_order": 0.96, "relaxed_force_constant_N_per_m": 411, "ligand's_intrinsic_charge_e": -0.3}], "angles_degrees": {"O–V–O": [109, 110]}, "centre's_charge_e": {"intrinsic": 1.5, "Bader": 2.29}, "dipole_moment_D": 1.46, "highest_filled_level_eV": -8.0, "orbital_gap_eV": 6.25, "zero_point_energy_kJ_per_mol": 563.2, "entropy_at_298_K_J_per_mol_K": 501, "strongest_harmonic_infrared_bands_[cm⁻¹,km/mol]": [[674, 188], [1015, 384], [1152, 387], [3136, 153], [3916, 162]], "atoms_Å": "V 0.000 0.000 0.000; O -0.077 0.640 -1.426; O 1.452 0.601 0.832; H 2.026 1.222 0.379; C -2.245 2.627 0.381; C -2.598 1.185 0.681; C -3.420 0.545 -0.420; O -1.423 0.427 0.919; H -1.685 2.692 -0.554; H -1.638 3.048 1.184; H -3.152 3.226 0.282; H -3.160 1.140 1.621; H -4.364 1.077 -0.545; H -2.876 0.581 -1.366; H -3.638 -0.496 -0.179; C 1.320 -2.448 -2.082; C 0.104 -2.673 -1.207; C -1.195 -2.608 -1.985; O 0.082 -1.740 -0.140; H 2.232 -2.481 -1.486; H 1.381 -3.221 -2.851; H 1.256 -1.476 -2.575; H 0.184 -3.653 -0.724; H -1.215 -3.384 -2.753; H -1.294 -1.637 -2.474; H -2.048 -2.756 -1.322"}}, {"species": "propene", "name": "propene", "formula": "C3H6", "smiles": "C=CC", "spin": "singlet"}], "run_times": ["search over shapes, conformers and spins, with the learned potential OrbMol-v2, 3 runs (9 to 35 atoms): 18 to 476 s each on 4 vCPUs (AMD EPYC).", "PBE0-D3(BJ) relaxations and vibrations, in the DFT code, 2 runs (26 to 35 atoms): 465 to 840 s each on 16 vCPUs (AMD EPYC).", "single points in four functionals, with PBE0's charges and bond orders, in the DFT code, 3 runs (26 to 35 atoms): 156 to 258 s each on 16 vCPUs (AMD EPYC).", "PBE0-D3(BJ) relaxations and vibrations, in the DFT code (9 atoms): 12 s on 4 vCPUs (AMD EPYC).", "single points in four functionals, with PBE0's charges and bond orders, in the DFT code (9 atoms): 27 s on 4 vCPUs (AMD EPYC).", "CCSD(T) in a triple-zeta basis, and MP2 in a quadruple-zeta one, in the DFT code, 3 runs (26 to 35 atoms): 39 to 81 s each on one H200.", "CCSD(T) in a triple-zeta basis, and MP2 in a quadruple-zeta one, in the DFT code (9 atoms): 7 s on 8 vCPUs (AMD EPYC).", "search for the saddle point, with the learned potential OrbMol-v2 (35 atoms): 1,677 s on 4 vCPUs (AMD EPYC).", "PBE0-D3(BJ) saddle search and vibrations, in the DFT code (35 atoms): 280 s on 16 vCPUs (AMD EPYC)."]}